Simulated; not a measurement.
{"material": "amorphous SiO₂/largely crystalline HfO₂ with an oxide layer of Dy, at 3.6×10¹⁴ cations/cm²", "family": "thinner and thicker dipole layers between amorphous silica and largely crystalline hafnia", "design": {"dopant": "Dy", "codopant": null, "share": 50, "cations": 4}, "added_cations_1e14_per_cm2": {"Dy": 3.63}, "method": "Learned potentials made this structure. NEP89 quenched the two films, and PET-MAD relaxed them, and then, with every mass set to 25 u, melted the middle of the stack at 5000 K, held it at 3200 K for 4.5 ps, cooled it to 1400 K in 9 ps and then to 100 K, and relaxed it. r²SCAN in our DFT code at 500 eV (PAW, Γ point, dipole correction) then relaxed it for up to 12 steps, towards 0.12 eV/Å. Atoms tagged 0 stayed where the potentials put them, and those tagged 2 moved as one body. The undoped stacks' and crystalline oxides' values were calculated beforehand in our DFT code, with the same PAW files. A threshold shift is the vacuum step of a blank, which is the same stack with a layer of HfO₂, less this stack's. The learned potential is poor for open 4f shells, so it melted Y in place of Dy, and only the DFT relaxation tells the two apart. There Dy is trivalent, with its 4f electrons held in the core, so their levels are left out of the gap. The blank's layer has as many cations as this one. What HSE06 adds to the blank is taken from a blank with eight. No cell was tested for whether bonds still join the silica to the hafnia.", "check_against_measurements": "At this dose the method failed its check. With La, Al and Y, mean shifts from the blank were 0.165 V off, where predicting no shift gives 0.166, though the three came out in the measured order. From the stack with no layer, which wasn't the check's zero, they were 0.05 V off. The measured values were interpolated or scaled from other doses, and the other elements and quantities are unchecked at this one. Measured with Dy alone, in other stacks: about −0.25 V from a 1 nm cap, of which an unknown share reached the interface (Van Elshocht et al., Journal of Vacuum Science and Technology B 27, 209, 2009).", "limits": "There is no silicon channel, gate metal or fixed charge, and the layer was put at the interface by hand. The potentials have no explicit long-range electrostatics. PET-MAD's energies favour large dipoles more than r²SCAN's do, so it probably exaggerates differences between layers. The slab's free faces can set its gap. The melt's height is fixed by an assumed volume for each oxide, which the added thickness mostly repeats.", "note": "This is one small glass. Its step scatters from glass to glass by 0.6 to 1.2 V, depending on the layer, so only the mean of many is a prediction. A state's shares are as our DFT code divides it among the atoms, and another division would give other shares.", "caution": "Some of these results are doubtful; see the notes after them.", "zero_of_the_shifts": "The blank only adds HfO₂ to HfO₂, which should shift nothing, yet its vacuum step lies 0.21 ± 0.05 V from that of the stack with no layer, for an unknown cause. So the zero of these shifts is unsure by about that much, and those from the blank were mostly more negative than the measured ones. This layer's mean shift is negative from the blank and positive from the stack with no layer, so the calculation doesn't show which way it moves a threshold.", "threshold_shift_of_all_cells_V": {"mean": -0.096, "standard_error": 0.072, "cells": 127, "mean_from_the_stack_with_no_layer": 0.116}, "r2SCAN": {"vacuum_step_hafnia_less_silica_eV": -0.549, "slab_gap_eV": 3.811, "highest_filled_state_shares": {"O": 0.95, "Si": 0.0, "Hf": 0.04, "Dy": 0.01}, "lowest_empty_state_shares": {"O": 0.4, "Si": 0.0, "Hf": 0.6, "Dy": 0.0}, "threshold_shift_V": -1.442, "largest_force_left_eV_per_angstrom": 0.206, "dopants": {"Dy": {"effective_coordination_number": 5.75, "oxygen_bond_angstrom": 2.279, "share_of_its_oxygens_on_Si": 0.35, "share_of_its_oxygens_on_Hf": 0.75}}, "Si_O_Si_bridges": 45, "oxygens_on_one_Si": 6, "O_O_bonds": 0}, "structure_from_the_learned_potentials": {"cell_angstrom": [10.5, 10.5, 28.0], "elements": "O O O Si O O O Si Si Si O O O O Si O O O O O O O O O O Si Si O O O Si Si O Si O O Si O O O Si Si Si O Si O O Si O O O O O O O O Si O Si O O Si Si O Si O Si Si O Si O O O Hf O O Hf O O Hf O O O Hf O O Hf Hf Hf O O Hf Hf O O O Hf Hf O O O O O O O Hf O Hf Hf Hf O O O O O O O Hf O O Hf O O Hf O Hf O O O Hf Hf O Hf O O O O O O O O Hf Hf O O O O O O O Dy Dy Dy Dy", "tags": "1001110110101101100000101001101011100010000010100111001000101100001101112212211111121222211122112122221221111212122211112211211111112121122221211111111111", "positions_angstrom": [[8.221, 9.99, 11.818], [8.244, 7.063, 5.17], [1.873, 1.411, 6.989], [0.169, 2.422, 12.557], [3.299, 5.459, 12.484], [2.451, 6.146, 10.095], [1.326, 9.439, 7.258], [6.728, 6.106, 10.727], [9.808, 2.607, 9.647], [7.905, 9.722, 8.465], [6.912, 1.98, 11.945], [9.821, 8.393, 6.448], [3.467, 7.934, 11.638], [10.452, 3.84, 13.272], [4.308, 3.884, 6.378], [1.014, 1.163, 13.144], [5.835, 3.286, 9.966], [9.495, 9.501, 8.795], [7.973, 9.884, 5.254], [5.726, 4.216, 5.655], [7.394, 2.097, 5.522], [3.8, 10.243, 7.483], [9.264, 1.541, 12.754], [7.485, 3.846, 7.571], [7.392, 5.962, 9.268], [7.238, 3.66, 5.959], [0.405, 1.994, 6.738], [0.361, 2.593, 10.896], [7.219, 4.8, 11.599], [1.698, 5.361, 7.725], [4.982, 9.851, 13.235], [2.68, 9.256, 8.106], [3.36, 3.696, 10.558], [2.526, 9.257, 11.421], [8.662, 1.539, 10.124], [7.784, 0.582, 7.584], [1.443, 4.853, 6.194], [3.001, 4.612, 5.684], [5.131, 3.627, 12.528], [8.394, 4.509, 5.18], [8.338, 4.94, 8.429], [3.43, 1.327, 7.379], [1.965, 6.646, 8.664], [0.536, 7.417, 8.721], [6.986, 9.118, 11.185], [4.382, 4.26, 7.982], [9.257, 4.131, 9.491], [0.031, 8.687, 7.851], [7.431, 8.528, 7.427], [2.559, 9.584, 9.776], [4.95, 0.511, 14.339], [5.673, 9.789, 11.782], [0.649, 3.451, 6.102], [0.347, 5.81, 5.391], [6.886, 9.588, 9.662], [4.195, 2.248, 6.291], [9.213, 5.822, 5.706], [9.158, 5.789, 7.333], [6.339, 3.414, 11.508], [9.852, 1.128, 5.858], [5.852, 8.71, 14.09], [3.582, 3.855, 12.153], [8.248, 0.815, 6.031], [3.086, 7.684, 8.045], [8.273, 8.459, 6.011], [10.147, 2.132, 8.134], [3.595, 6.428, 11.192], [4.351, 3.326, 9.317], [3.798, 1.894, 8.851], [8.23, 1.13, 11.625], [1.026, 9.155, 11.947], [5.1, 6.122, 10.642], [9.162, 1.12, 20.554], [5.238, 9.956, 21.255], [4.861, 2.521, 18.769], [3.965, 2.814, 22.453], [5.438, 6.277, 20.942], [1.135, 9.841, 15.044], [9.506, 8.006, 20.2], [3.878, 4.186, 18.334], [2.782, 3.076, 13.253], [9.945, 6.098, 18.775], [10.263, 1.12, 16.809], [2.858, 7.839, 22.199], [3.393, 10.093, 12.634], [1.07, 4.49, 20.76], [5.332, 2.744, 20.912], [7.792, 1.077, 22.091], [0.4, 6.486, 20.742], [8.738, 9.944, 14.697], [7.108, 0.313, 17.211], [8.576, 1.147, 18.035], [2.618, 4.492, 22.062], [3.419, 9.794, 22.648], [8.966, 4.06, 20.36], [9.977, 7.848, 16.821], [10.5, 2.688, 21.019], [0.855, 2.89, 17.179], [6.037, 8.225, 21.744], [6.886, 6.064, 22.44], [3.824, 4.397, 20.417], [6.352, 4.462, 20.535], [7.157, 7.255, 19.852], [8.752, 9.598, 22.053], [1.164, 8.434, 21.29], [10.361, 9.778, 13.55], [1.913, 6.705, 19.165], [3.335, 0.842, 18.517], [8.788, 4.311, 18.368], [8.013, 7.698, 21.614], [7.404, 6.153, 14.993], [9.161, 2.747, 22.572], [4.674, 7.695, 16.661], [1.487, 2.822, 22.625], [1.588, 6.248, 22.503], [1.142, 0.831, 21.084], [4.566, 9.618, 18.737], [0.589, 9.619, 17.007], [4.798, 6.098, 18.71], [7.254, 8.171, 16.705], [10.249, 9.927, 20.491], [3.892, 7.867, 20.541], [2.039, 8.114, 17.102], [6.034, 6.204, 16.56], [6.176, 0.134, 22.83], [8.509, 7.635, 18.313], [7.638, 2.871, 17.871], [10.203, 2.706, 18.859], [1.147, 6.012, 15.218], [3.591, 7.8, 18.439], [0.936, 6.38, 17.296], [2.349, 2.618, 18.505], [7.924, 4.39, 21.938], [3.497, 0.474, 16.602], [6.455, 1.015, 20.526], [1.581, 10.252, 18.679], [10.042, 4.443, 16.697], [6.686, 2.829, 22.421], [9.316, 6.123, 21.95], [3.842, 1.017, 20.577], [4.043, 6.105, 22.461], [7.792, 8.216, 14.715], [2.717, 1.213, 22.223], [7.566, 5.813, 17.771], [9.494, 7.671, 13.741], [2.013, 2.729, 15.604], [4.696, 4.69, 16.367], [7.186, 7.529, 11.403], [2.195, 4.764, 17.266], [9.428, 9.746, 18.551], [9.706, 5.518, 14.439], [2.793, 4.64, 15.016], [2.748, 1.042, 14.49], [5.442, 9.853, 16.407]]}, "structure_after_r2SCAN": {"cell_angstrom": [10.5, 10.5, 28.0], "elements": "O O O Si O O O Si Si Si O O O O Si O O O O O O O O O O Si Si O O O Si Si O Si O O Si O O O Si Si Si O Si O O Si O O O O O O O O Si O Si O O Si Si O Si O Si Si O Si O O O Hf O O Hf O O Hf O O O Hf O O Hf Hf Hf O O Hf Hf O O O Hf Hf O O O O O O O Hf O Hf Hf Hf O O O O O O O Hf O O Hf O O Hf O Hf O O O Hf Hf O Hf O O O O O O O O Hf Hf O O O O O O O Dy Dy Dy Dy", "tags": "1001110110101101100000101001101011100010000010100111001000101100001101112212211111121222211122112122221221111212122211112211211111112121122221211111111111", "positions_angstrom": [[8.19, 10.183, 11.926], [8.244, 7.063, 5.17], [1.873, 1.411, 6.989], [0.049, 2.582, 12.488], [3.155, 5.431, 12.467], [2.44, 6.135, 10.085], [1.326, 9.439, 7.258], [6.704, 6.149, 10.749], [9.799, 2.632, 9.631], [7.905, 9.722, 8.465], [6.647, 1.939, 11.817], [9.821, 8.393, 6.448], [3.412, 7.929, 11.632], [10.6, 4.037, 13.213], [4.308, 3.884, 6.378], [0.539, 1.096, 12.961], [5.802, 3.412, 9.956], [9.495, 9.501, 8.795], [7.973, 9.884, 5.254], [5.726, 4.216, 5.655], [7.394, 2.097, 5.522], [3.8, 10.243, 7.483], [8.924, 2.257, 12.647], [7.485, 3.846, 7.571], [7.384, 5.949, 9.296], [7.238, 3.66, 5.959], [0.405, 1.994, 6.738], [0.368, 2.681, 10.844], [7.168, 4.834, 11.664], [1.698, 5.361, 7.725], [4.809, 9.97, 13.157], [2.68, 9.256, 8.106], [3.313, 3.709, 10.519], [2.432, 9.212, 11.363], [8.632, 1.589, 10.115], [7.784, 0.582, 7.584], [1.443, 4.853, 6.194], [3.001, 4.612, 5.684], [5.017, 3.684, 12.541], [8.394, 4.509, 5.18], [8.338, 4.94, 8.429], [3.43, 1.327, 7.379], [1.965, 6.646, 8.664], [0.536, 7.417, 8.721], [6.979, 9.219, 11.241], [4.382, 4.26, 7.982], [9.263, 4.158, 9.481], [0.031, 8.687, 7.851], [7.431, 8.528, 7.427], [2.5, 9.583, 9.745], [4.647, 0.643, 14.22], [5.618, 9.853, 11.762], [0.649, 3.451, 6.102], [0.347, 5.81, 5.391], [6.947, 9.671, 9.708], [4.195, 2.248, 6.291], [9.213, 5.822, 5.706], [9.158, 5.789, 7.333], [6.224, 3.468, 11.523], [9.852, 1.128, 5.858], [5.628, 8.855, 14.076], [3.471, 3.83, 12.123], [8.248, 0.815, 6.031], [3.086, 7.684, 8.045], [8.273, 8.459, 6.011], [10.147, 2.132, 8.134], [3.552, 6.416, 11.212], [4.325, 3.339, 9.312], [3.798, 1.894, 8.851], [8.118, 1.336, 11.626], [0.933, 9.012, 11.86], [5.074, 6.132, 10.702], [8.339, 1.21, 20.289], [4.415, 10.047, 20.989], [4.149, 2.682, 18.512], [3.142, 2.904, 22.187], [4.614, 6.368, 20.677], [0.876, 9.812, 14.823], [8.679, 8.096, 19.954], [3.123, 4.313, 18.064], [2.567, 2.967, 13.064], [9.161, 6.162, 18.522], [9.537, 1.247, 16.526], [2.035, 7.93, 21.933], [3.238, 10.148, 12.486], [0.247, 4.58, 20.494], [4.508, 2.834, 20.647], [6.969, 1.168, 21.825], [-0.423, 6.576, 20.477], [8.721, 9.898, 14.812], [6.473, 0.256, 17.22], [7.934, 1.251, 17.83], [1.795, 4.583, 21.796], [2.596, 9.885, 22.382], [8.097, 4.096, 20.057], [9.068, 7.798, 16.439], [9.676, 2.778, 20.754], [0.166, 2.948, 16.908], [5.214, 8.316, 21.478], [6.063, 6.155, 22.174], [3.001, 4.487, 20.151], [5.529, 4.553, 20.27], [6.342, 7.32, 19.598], [7.929, 9.688, 21.787], [0.34, 8.525, 21.024], [10.122, 9.56, 13.358], [1.138, 6.737, 18.913], [2.678, 0.972, 18.219], [8.032, 4.375, 18.048], [7.19, 7.789, 21.348], [6.902, 6.279, 14.834], [8.338, 2.837, 22.306], [3.886, 7.801, 16.39], [0.664, 2.913, 22.359], [0.765, 6.339, 22.238], [0.319, 0.921, 20.818], [3.823, 9.689, 18.53], [-0.209, 9.728, 16.594], [4.015, 6.224, 18.438], [6.454, 8.216, 16.622], [9.426, 10.018, 20.225], [3.068, 7.957, 20.275], [1.163, 8.178, 16.903], [5.28, 6.325, 16.294], [5.352, 0.224, 22.564], [7.72, 7.662, 18.128], [7.018, 2.917, 17.361], [9.48, 2.809, 18.595], [0.456, 6.158, 14.971], [2.792, 7.911, 18.168], [0.163, 6.422, 17.044], [1.649, 2.739, 18.236], [7.101, 4.481, 21.672], [3.092, 0.682, 16.349], [5.632, 1.106, 20.26], [0.929, 10.49, 18.126], [9.341, 4.533, 16.39], [5.862, 2.92, 22.155], [8.493, 6.213, 21.684], [3.018, 1.108, 20.311], [3.22, 6.196, 22.196], [7.539, 8.244, 14.846], [1.894, 1.304, 21.957], [6.753, 5.845, 17.557], [9.053, 7.705, 13.508], [1.356, 2.694, 15.352], [3.951, 4.834, 16.078], [7.149, 7.611, 11.359], [1.44, 4.836, 16.95], [8.824, 9.793, 18.267], [9.135, 5.502, 14.156], [2.002, 4.661, 14.708], [2.373, 1.057, 14.319], [4.864, 9.886, 16.25]]}, "notes_on_the_results": {"known_limit": "Where our DFT code holds a lanthanide's 4f shell in the core, it uses pslibrary's PAW files with an added f projector. That projector was set by agreement with VASP, so a repeat in VASP isn't wholly independent. "}, "run_times": ["melt and quench of 2 cells with the learned potential PET-MAD, 64 runs (154 atoms): 2,453 to 8,651 s each on 4 vCPUs (AMD EPYC, Intel Xeon).", "r²SCAN relaxation in our DFT code, 128 runs (154 atoms): 119 to 1,497 s each on 16 vCPUs (AMD EPYC, Intel Xeon).", "HSE06 single point in our DFT code, 4 runs (154 atoms): 420 to 805 s each on 16 vCPUs (AMD EPYC, Intel Xeon)."]}